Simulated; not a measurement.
{"formula": "Li2YAsO", "space_group": "P4/mmm", "property": "refractive index and optical absorption", "method": {"name": "r²SCAN by independent particles, moved to HSE06's gap, without excitons, local fields, phonons or spin–orbit coupling", "program": "dft", "known_error": "In our tests on 54 crystals with direct gaps over 1.2 eV, it missed the refractive index measured below the gap by 3% on average, while Abbe numbers were about a quarter too high, and absorption near the edge was often only half the measured."}, "caution": "Some of these results are doubtful; see the notes after them.", "values": {"refractive_index_at_long_wavelengths": 3.72, "electronic_permittivity": 13.9, "refractive_index_at_589_nm": 2.69, "refractive_index_at_589_nm_by_polarisation": {"across c": 2.74, "along c": 2.68}, "birefringence_at_long_wavelengths": 1.74, "birefringence_at_589_nm": 0.059, "abbe_number": null, "onset_of_direct_absorption_at_1_per_μm_eV": 0.47, "onset_above_band_gap_eV": 0.0, "onset_of_direct_absorption_at_10_per_μm_eV": 0.6, "direct_absorption_at_589_nm_per_μm": 14, "efficiency_of_an_ideal_solar_cell_0.5_μm_thick_by_direct_absorption_percent": 13.5}, "structure": {"cell": {"a": 4.092, "c": 4.559}, "sites": [["Li", "2e", 0, 0.5, 0.5], ["Y", "1a", 0, 0, 0], ["As", "1c", 0.5, 0.5, 0], ["O", "1b", 0, 0, 0.5]], "relaxed_in": "r²SCAN", "starting_structure": "a calculated one from the Alexandria database"}, "ground_state": {"method": "r²SCAN", "program": "dft", "energy_above_hull_meV_per_atom": 36, "magnetic_order": "none"}, "notes_on_the_results": {"notes": ["Every transition is moved up by 0.20 eV, which makes the least direct gap 0.47 eV, as in HSE06. That is also its band gap.", "The transition across r²SCAN's least direct gap, at Z, is allowed: its Kane energy 2|p|²/m is 4.80 eV, as a mean over polarisations (7.2 across c and 0.00 along c). That is summed over the 2 transitions within about 0.03 eV of the lowest.", "Some polarisation reaches 1 per μm at 0.47 eV, and at 2.45 eV all of them do, a spread of 1.98 eV. By axis, it is first reached at 0.47 eV across c and 2.45 eV along c.", "Up to 7 eV, the mean ε₂, smoothed by 0.1 eV, has peaks of 12 at 0.7 eV and 11 at 5.2 eV.", "Light of 589 nm lies above the direct gap, so the index there is the real part of a complex one, which we haven't tested and which can change fast with the wavelength. The mean index rises by 0.0170 from 656 to 486 nm, for an Abbe number of 99.2, which doesn't count, since the crystal absorbs at or near those wavelengths.", "Sunlight (AM1.5G) offers 66.8 mA/cm² above the band gap of 0.47 eV, of which a film 500 nm thick on a mirror, with no reflection at its front, absorbs 66.8. With only the radiative loss of a perfect absorber with that gap, a film's efficiency would be 13.5%.", "Spin–orbit coupling, which is left out, narrows the least direct gap by 0.13 eV, and may move the onsets by as much.", "The onsets share the error of HSE06's gap. In our tests on 27 semiconductors to which it gave under 1 eV, HSE06 missed the measured gap by 0.2 eV on average.", "The remaining notes are on the crystal's structure and ground state.", "In r²SCAN, a gap as narrow as this crystal's is often half the real one, or less."]}, "run_times": {"this_property": ["HSE06 single point with band energies, 4 runs (5 atoms, 216 k-points): from 8 s (bands at 4 k-points) to 14 s (bands at 5 k-points) on 16 vCPUs (Intel Xeon), summing to 44 s.", "r²SCAN single point with independent-particle optics (5 atoms, 400 k-points, 100-point k-mesh for the optics, 41 bands, k·p interpolation between the k-points): 26 s on 4 vCPUs (Intel Xeon).", "r²SCAN single point with independent-particle optics (5 atoms, 400 k-points, 1 k-point for the optics, 12 empty bands): 8 s on 4 vCPUs (Intel Xeon).", "Together these used 14 vCPU-minutes."]}}